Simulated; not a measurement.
{"what": "The passage of one Zr atom through monolayer 1H-MoS₂ with a 21.8° tilt boundary of pentagons and heptagons, with S–S bonds.", "series": ["Metals through monolayer 1H-MoS₂ with a 21.8° tilt boundary of pentagons and heptagons, with S–S bonds (the metal changes)", "Zr through openings in monolayer 1H-MoS₂ (the opening changes)"], "method": "Plane-wave PAW DFT in our DFT code, with a smooth cutoff about 450 eV, Gaussian smearing of 0.01 eV, a dipole correction and a search for lower electronic states at each minimum and top. Structures, and every value that names no other method, are from r²SCAN+rVV10 on Γ alone, at its own lattice constant. The values of HSE06+rVV10, rev-vdW-DF2, RPBE are single points at those structures, and not their own minima or saddles. HSE06's rVV10 has our DFT code's own fitted damping. RPBE has no dispersion. Each value under energies includes the change that r²SCAN+rVV10 gave on a Γ-centred 3×3 k-mesh. The periodic cell is neutral, with one guest, and the sheet free-standing, with no substrate, metal film or field. Energies are static, with no zero-point or thermal terms, and with collinear spin and no spin–orbit coupling.", "search": "The learned potential PET-MAD-S 1.6 proposed the structures: it dropped the atom on up to ten spots of each face (or of one, where they're alike) and put it at 16 random places in the sheet, all within 2.6 Å of the defect's middle. The minima and tops given here were then relaxed in r²SCAN+rVV10, with every atom free and the cell fixed, the tops by a climbing elastic band. The atom was also dropped into the widest channel, and straight over the potential's best landing, in r²SCAN+rVV10 itself. The path is the lowest over all those hops, which may be joined through copies by symmetry. Hops that looked far lower than the highest weren't climbed. No path was tried on which the atom stays behind in place of one of the sheet's, so a lower route may exist.", "lab_check": "The barriers are unchecked, as we found no measured one for a metal's passage through a known opening. Against related measurements, mostly on supported sheets or bulk crystals, r²SCAN+rVV10 missed two of our marks. Taking a top under the free atom's energy plus 0.3 eV as passable, it gave 4 of 5 reported outcomes (3 of them inferred with DFT's help), but not the only one that was blocked, Au at bilayer silica. For K on graphene it gave a binding 46% (0.46 eV) stronger, and a height just over 7% lower, than those on graphite, against marks of 25% and 7%. It met our marks on 6 bond lengths in graphene's holes (1.2% off on average; 4 are EXAFS fits of N-doped carbon powders) and on adatoms' sites and magnetism (5 of 6 right, but not Co's site).", "known_errors": "The search can miss a lower path or minimum. A second one, with other random starts and twice the effort, moved 5 of 58 random cases' barriers by over 0.1 eV: one down by 0.4 eV (53%), and four up by 8 to 14%. Another learned potential led DFT to a barrier over 0.1 eV lower in 2 of 27 (by 4 to 5%), and to such a deeper minimum in 1 of 28 (by 7% of its binding). Cells about twice as large moved 10 barriers by 0.05 eV on average (1.5% of their mean, but 45% of the smallest), and their binding energies by up to 7%, though the cases that depend most on the k-mesh weren't among them. In 4 cases VASP, on the same structures, differed by up to 0.02 eV in the barrier (at most 8%) and up to 0.13 eV in the binding energy (29% of that one).", "definitions": "A minimum counts if the guest has pulled none of the sheet's atoms from its place and lies within 3.4 Å of the defect's axis, or else only where no other was found. A landing is the lowest such one that an atom dropped from that side relaxed into, which can lie within the sheet, or at which the proposed paths stopped at over 2.1 Å from the middle on that side, if the way from there has the same top. A barrier is the path's top over that landing, so it leaves out the energy to get away again afterwards. The binding energy is the free atom's and the empty sheet's, less that of the deepest minimum that counts, which needn't lie on the path. A height is over the sheet's middle plane, as that lies about the atom. The solid metal is hcp Zr.", "empty_sheet": {"cell": "Mo40S80", "unstrained_lattice_constant_A": 3.172, "faces_are_alike": true, "widest_straight_channel_radius_to_the_nuclei_A": 2.02, "cell_moment_muB": {"r²SCAN+rVV10": 0.0, "HSE06+rVV10": 0.0, "rev-vdW-DF2": 0.0, "RPBE": 0.0}, "highest_filled_and_lowest_empty_level_from_the_upper_vacuum_eV": {"r²SCAN+rVV10": [-5.43, -5.31], "HSE06+rVV10": [-5.77, -5.17]}, "about": "The cell holds two opposed boundaries, 10.5 Å apart, and its sides were relaxed before the guest came. The second has the other element's like bonds, and the levels can be its."}, "free_atom_moment_muB": {"r²SCAN+rVV10": 4.0, "HSE06+rVV10": 4.0, "rev-vdW-DF2": 2.0, "RPBE": 2.0}, "outcome": "A trap lies on the path, out of which the atom has to climb about 1.7 eV in r²SCAN+rVV10, more than the barrier from above. A negative barrier means that those single points put the top's structure under the landing's, so that they show no barrier at that structure. In r²SCAN+rVV10 the opening holds the atom 5.0 eV more tightly than the perfect sheet does, so getting away costs more than passing.", "energies": {"barrier_from_above_eV": {"r²SCAN+rVV10": 0.06, "HSE06+rVV10": 0.08, "rev-vdW-DF2": -0.01, "RPBE": -0.01}, "binding_energy_eV": {"r²SCAN+rVV10": 7.99, "HSE06+rVV10": 8.84, "rev-vdW-DF2": 8.21, "RPBE": 6.98}, "top_over_the_free_atom_eV": {"r²SCAN+rVV10": -6.26, "HSE06+rVV10": -6.83, "rev-vdW-DF2": -6.52, "RPBE": -5.52}, "top_over_the_deepest_minimum_eV": {"r²SCAN+rVV10": 1.73, "HSE06+rVV10": 2.01, "rev-vdW-DF2": 1.69, "RPBE": 1.46}, "deepest_minimum_over_the_solid_metal_eV": {"r²SCAN+rVV10": -2.03}, "top_over_the_solid_metal_eV": {"r²SCAN+rVV10": -0.3}, "deepest_minimum_over_an_adatom_on_the_perfect_sheet_eV": {"r²SCAN+rVV10": -5.03, "HSE06+rVV10": -5.71, "rev-vdW-DF2": -4.81, "RPBE": -4.45}, "top_over_an_adatom_on_the_perfect_sheet_eV": {"r²SCAN+rVV10": -3.3, "HSE06+rVV10": -3.7, "rev-vdW-DF2": -3.12, "RPBE": -2.99}}, "agreement": {"barrier_from_above": "The 4 functionals span 0.09 eV, and differ in sign.", "binding_energy": "The 4 functionals span 1.86 eV (23% of r²SCAN+rVV10's value), and agree on the sign.", "top_over_the_free_atom": "The 4 functionals span 1.31 eV (21% of r²SCAN+rVV10's value), and agree on the sign."}, "landing_from_above": {"height_A": 2.13, "nearest_neighbours_A": {"S": [2.37, 2.38, 2.49, 2.5], "Mo": [3.03, 3.26, 3.27]}, "guest_hirshfeld_moment_muB": 0.06, "guest_bader_charge_e": 1.8, "sheet_bonds_opened": ["S–S from 2.07 to 2.94 Å"], "largest_move_of_a_sheet_atom_A": 0.52, "cell_moment_muB": {"r²SCAN+rVV10": 2.0, "HSE06+rVV10": 2.0, "rev-vdW-DF2": 2.0, "RPBE": 2.0}, "highest_filled_and_lowest_empty_level_from_the_upper_vacuum_eV": {"r²SCAN+rVV10": [-5.1, -4.98], "HSE06+rVV10": [-5.42, -4.81]}}, "deepest_minimum": {"height_A": 0.0, "nearest_neighbours_A": {"S": [2.51, 2.51, 2.51, 2.51, 2.91, 2.91, 2.92, 2.92], "Mo": [2.71, 2.71, 2.8, 3.34]}, "guest_hirshfeld_moment_muB": 0.06, "guest_bader_charge_e": 1.71, "sheet_bonds_opened": ["S–S from 2.07 to 2.92 Å", "S–S from 2.07 to 2.91 Å"], "largest_move_of_a_sheet_atom_A": 0.49, "cell_moment_muB": {"r²SCAN+rVV10": 4.0, "HSE06+rVV10": 2.0, "rev-vdW-DF2": 3.33, "RPBE": 3.63}, "about_the_moments": "On the finer k-mesh r²SCAN+rVV10 gives the cell 0.0 μB, so these moments, and the splitting of any levels, come partly from the coarser one.", "highest_filled_and_lowest_empty_level_from_the_upper_vacuum_eV": {"r²SCAN+rVV10": [-5.64, -5.52], "HSE06+rVV10": [-5.96, -5.45]}}, "top_of_the_path": {"height_A": 1.56, "nearest_neighbours_A": {"S": [2.35, 2.35, 2.57, 2.57], "Mo": [2.95, 2.95, 3.02]}, "guest_hirshfeld_moment_muB": 0.0, "guest_bader_charge_e": 1.83, "sheet_bonds_opened": ["S–S from 2.07 to 3.35 Å"], "largest_move_of_a_sheet_atom_A": 0.84, "cell_moment_muB": {"r²SCAN+rVV10": 2.0, "HSE06+rVV10": 2.0, "rev-vdW-DF2": 1.99, "RPBE": 2.0}, "about_the_moments": "On the finer k-mesh r²SCAN+rVV10 gives the cell 0.0 μB, so these moments, and the splitting of any levels, come partly from the coarser one.", "highest_filled_and_lowest_empty_level_from_the_upper_vacuum_eV": {"r²SCAN+rVV10": [-5.34, -5.28], "HSE06+rVV10": [-5.63, -5.26]}, "energy_of_bending_the_sheet_alone_eV": 2.82}, "path": {"about": "From above to below, in r²SCAN+rVV10, without the finer mesh. Energies count from the landing from above, and the images' include the smearing's entropy.", "steps": [{"minimum_eV": 0.0, "height_A": 2.13, "nearest_neighbours_A": {"S": [2.37, 2.38, 2.49, 2.5], "Mo": [3.03, 3.26, 3.27]}}, {"hop": "climbed", "top_eV": 0.06, "images_height_A": [2.13, 1.56, 0.62, 0.21, 0.0], "images_eV": [0.0, 0.06, -1.19, -1.58, -1.67], "images_cell_moment_muB": [2.0, 2.0, 4.0, 4.0, 4.0]}, {"minimum_eV": -1.67, "height_A": 0.0, "nearest_neighbours_A": {"S": [2.51, 2.51, 2.51, 2.51, 2.91, 2.91, 2.92, 2.92], "Mo": [2.71, 2.71, 2.8, 3.34]}}, {"hop": "a copy of another by symmetry", "top_eV": 0.06, "images_height_A": [-0.0, -0.21, -0.62, -1.56, -2.13], "images_eV": [-1.67, -1.58, -1.19, 0.06, 0.0], "images_cell_moment_muB": [4.0, 4.0, 4.0, 2.0, 2.0]}, {"minimum_eV": 0.0, "height_A": -2.13, "nearest_neighbours_A": {"S": [2.37, 2.38, 2.49, 2.5], "Mo": [3.03, 3.26, 3.27]}}], "crosses_this_far_from_the_axis_A": 0.6}, "structures": {"about": "Cartesian positions in Å, from r²SCAN+rVV10, of the guest and of 24 of the sheet's atoms about its way.", "cell": [[16.932, 0.0, 0.0], [0.0, 20.971, 0.0], [0.0, 0.0, 17.0]], "empty": ["Mo -0.55 2.23 0.00", "S -1.19 3.98 1.54", "S -1.19 3.98 -1.54", "S -1.87 1.04 1.67", "S -1.87 1.04 -1.67", "S 1.22 1.80 1.53", "S 1.22 1.80 -1.53", "Mo 2.41 3.28 0.00", "Mo -0.55 -2.23 0.00", "S 1.22 -1.80 1.53", "S 1.22 -1.80 -1.53", "S -1.87 -1.04 1.67", "S -1.87 -1.04 -1.67", "S -1.19 -3.98 1.54", "S -1.19 -3.98 -1.54", "S -4.79 0.00 1.56", "S -4.79 0.00 -1.56", "Mo 2.41 -3.28 0.00", "Mo -3.67 1.41 0.00", "Mo 1.90 0.00 0.00", "S 3.68 0.00 1.56", "S 3.68 0.00 -1.56", "Mo -3.67 -1.41 0.00", "S -4.27 -3.06 -1.59"], "landing_from_above": ["Zr -0.16 0.00 2.34", "Mo -0.60 2.44 0.21", "S -1.19 4.26 1.62", "S -1.19 4.02 -1.48", "S -1.98 1.48 1.93", "S -1.82 1.06 -1.36", "S 1.31 1.92 1.73", "S 1.18 1.76 -1.30", "Mo 2.42 3.35 0.08", "Mo -0.59 -2.43 0.21", "S 1.32 -1.92 1.74", "S 1.19 -1.77 -1.30", "S -1.97 -1.46 1.91", "S -1.81 -1.06 -1.36", "S -1.18 -4.25 1.62", "S -1.19 -4.02 -1.48", "S -4.78 0.00 1.73", "S -4.71 0.00 -1.42", "Mo 2.42 -3.35 0.09", "Mo -3.69 1.44 0.18", "Mo 1.99 -0.01 0.21", "S 3.78 0.00 1.72", "S 3.67 0.00 -1.45", "Mo -3.69 -1.44 0.18", "S -4.26 -3.02 -1.50"], "deepest_minimum": ["Zr -0.60 0.00 0.01", "Mo -0.65 2.71 0.00", "S -1.23 4.36 1.59", "S -1.23 4.36 -1.58", "S -1.80 1.46 1.66", "S -1.80 1.46 -1.64", "S 1.18 1.78 1.47", "S 1.18 1.78 -1.46", "Mo 2.42 3.31 0.00", "Mo -0.65 -2.71 0.00", "S 1.18 -1.78 1.47", "S 1.18 -1.78 -1.46", "S -1.80 -1.46 1.66", "S -1.80 -1.45 -1.64", "S -1.23 -4.36 1.59", "S -1.23 -4.35 -1.58", "S -4.59 0.00 1.57", "S -4.59 0.00 -1.56", "Mo 2.42 -3.32 0.00", "Mo -3.58 1.51 0.00", "Mo 2.20 0.00 0.00", "S 3.83 0.00 1.65", "S 3.83 0.00 -1.64", "Mo -3.58 -1.50 0.00", "S -4.28 -3.14 -1.57"], "top_of_the_path": ["Zr -0.43 0.00 1.87", "Mo -0.59 2.48 0.28", "S -1.18 4.32 1.65", "S -1.20 4.02 -1.46", "S -2.06 1.67 2.18", "S -1.78 1.07 -1.19", "S 1.33 1.86 1.71", "S 1.18 1.80 -1.30", "Mo 2.43 3.34 0.08", "Mo -0.59 -2.48 0.28", "S 1.33 -1.86 1.71", "S 1.18 -1.80 -1.30", "S -2.06 -1.67 2.18", "S -1.78 -1.07 -1.19", "S -1.18 -4.32 1.65", "S -1.21 -4.02 -1.46", "S -4.78 0.00 1.82", "S -4.64 0.00 -1.30", "Mo 2.43 -3.34 0.08", "Mo -3.67 1.47 0.31", "Mo 2.04 0.00 0.13", "S 3.80 0.00 1.67", "S 3.70 0.00 -1.51", "Mo -3.67 -1.47 0.31", "S -4.23 -2.99 -1.44"]}, "run_times": ["relaxation with r²SCAN+rVV10 in our DFT code (3 atoms): 6 s on 8 vCPUs (AMD EPYC).", "starting structures, relaxed by the learned potential PET-MAD-S 1.6 (120 atoms): 83 s on 4 vCPUs (AMD EPYC).", "relaxation with r²SCAN+rVV10 in our DFT code (120 atoms): 51 s on 16 vCPUs (AMD EPYC).", "r²SCAN+rVV10 relaxations in our DFT code, with searches for lower electronic states, 7 runs (120 to 121 atoms): 254 to 2,117 s each on 16 vCPUs (AMD EPYC, AMD EPYC 9755, Intel Xeon).", "a search for resting places and paths, by the learned potential PET-MAD-S 1.6 (121 atoms): 267 s on 8 vCPUs (Intel Xeon).", "r²SCAN+rVV10 climbing elastic band in our DFT code, with a search for lower electronic states at its top (121 atoms): 1,669 s on 16 vCPUs (AMD EPYC).", "single points in our DFT code, with searches for lower electronic states, by r²SCAN+rVV10, rev-vdW-DF2, RPBE, 5 runs (1 to 121 atoms): 116 to 11,633 s each on 16 vCPUs (AMD EPYC, Intel Xeon).", "HSE06+rVV10 single point in our DFT code, started from r²SCAN+rVV10's, with searches for lower electronic states, 3 runs (121 atoms): 101 to 144 s each on one H100.", "single points in our DFT code, with searches for lower electronic states, by r²SCAN+rVV10 (120 atoms): 1,422 s on 16 vCPUs (Intel Xeon).", "HSE06+rVV10 single point in our DFT code, started from r²SCAN+rVV10's, with searches for lower electronic states, 2 runs (1 to 120 atoms): 15 to 134 s each on one H200.", "r²SCAN+rVV10 single points of the free atom in our DFT code, from 2 starts of its spin, with searches for lower electronic states (1 atoms): 251 s on 8 vCPUs (Intel Xeon).", "rev-vdW-DF2 single points of the free atom in our DFT code, from 2 starts of its spin, with searches for lower electronic states (1 atoms): 97 s on 8 vCPUs (AMD EPYC).", "RPBE single points of the free atom in our DFT code, from 2 starts of its spin, with searches for lower electronic states (1 atoms): 145 s on 8 vCPUs (Intel Xeon).", "HSE06+rVV10 single points of the free atom in our DFT code, from 2 starts of its spin, with searches for lower electronic states (1 atoms): 185 s on 8 vCPUs (AMD EPYC).", "r²SCAN+rVV10 relaxation of the solid metal in our DFT code (2 atoms): 18 s on 8 vCPUs (Intel Xeon)."]}